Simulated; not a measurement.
{"formula": "Os", "space_group": "P6_3/mmc", "property": "relaxed structure and formation energy", "method": {"name": "r²SCAN", "program": "dft", "known_error": "On elements in our tests, it missed measured volumes by 1.5% on average. Its competing phases and elements may have used one too. Put on one zero, their energies agreed within 0.13 meV per atom in nine of ten, but about one magnetic run in fifty ended in another state."}, "notes": ["A learned potential took the relaxation's first steps, and DFT finished it. No distortion of lower symmetry was looked for, except any that an order of spins or orbitals brings, so the crystal may be unstable against one.", "The values with spin–orbit coupling rest on a further run, with no atom moved. All the others leave it out.", "The hull is built from a list of measured and predicted phases of these elements, in the same method. Most of those were relaxed by a learned potential and then loosely by DFT, which in a few left the potential's cell as it was.", "In our tests the cohesive energies of 22 transition metals missed by 0.4 eV per atom on average, and a compound carries its elements' errors in proportion.", "The states at the Fermi level are averaged over about 0.1 eV.", "The formation energy is relative to hcp Os."], "values": {"formation_energy_eV_per_atom": 0.0, "energy_above_hull_meV_per_atom": 0, "cohesive_energy_eV_per_atom": 8.12, "band_gap_eV": 0.0, "states_at_fermi_level_per_eV_per_atom": 0.58, "unenhanced_sommerfeld_coefficient_mJ_per_K2_per_mol_of_atoms": 1.37, "density_g_per_cm3": 22.54, "volume_Å3_per_atom": 14.01, "magnetic_order": "none", "band_gap_with_spin_orbit_eV": 0.0, "states_at_fermi_level_with_spin_orbit_per_eV_per_atom": 0.59, "dimensions_of_bonding": 3, "is_polar": false, "nearest_neighbours_Å": {"Os–Os": 2.68}, "neighbours": {"Os": "12 Os (6 at 2.68 and 6 at 2.74 Å) [anticuboctahedron]"}}, "measured": ["Measured at an unlisted temperature: a = 2.734 Å and c = 4.320 Å (Zapiski Vserossijskogo Mineralogicheskogo Obshchestva 127, 41, 1998; COD 9017843). The relaxed volume is 0.2% larger.", "The measured bulk modulus is 405 GPa, at 300 K, by pulse-echo and resonance ultrasound (Pantea et al., Physical Review B, 2009).", "The measured isotropic shear modulus is 275.2 GPa, at room temperature, from the elastic constants, on a single crystal (assessed by Tromans, International Journal of Research and Reviews in Applied Sciences, 2011).", "The measured isotropic Young's modulus is 675.2 GPa, at room temperature, from the elastic constants, on a single crystal (assessed by Tromans, International Journal of Research and Reviews in Applied Sciences, 2011).", "The measured isotropic Poisson's ratio is 0.227, at room temperature, from the elastic constants, on a single crystal (assessed by Tromans, International Journal of Research and Reviews in Applied Sciences, 2011).", "The measured Debye temperature is 477 K, from the zero-temperature elastic constants (Pantea et al., Physical Review B, 2009).", "The measured heat capacity is 24.69 J/(K·mol of atoms), at 298.15 K, from heat-capacity and enthalpy measurements (assessed by Arblaster, Johnson Matthey Technology Review, 2020).", "The measured standard entropy is 32.56 J/(K·mol of atoms), at 298.15 K, from measured heat capacities (assessed by Arblaster, Johnson Matthey Technology Review, 2020).", "The measured resistivity is 8.1 μΩ cm, at 273 K (quoted by Wikipedia).", "The measured superconducting critical temperature is 0.7 K (quoted by Bose et al., arXiv:cond-mat/0207318, 2002).", "The measured work function is 4.83 eV, an effective value over randomly oriented grains, by thermionic emission, on a polycrystal (Wilson, Journal of Applied Physics, 1966).", "The measured elastic constants are C₁₁ = 749.5 GPa, C₁₂ = 229.9 GPa, C₁₃ = 217.8 GPa, C₃₃ = 819.9 GPa and C₄₄ = 259.2 GPa, at room temperature, on a single crystal (quoted by Yousefpour and Bhattacharya, arXiv:2612.09144, 2026).", "Measured: Sommerfeld coefficient 2.35 mJ/(K²·mol of atoms) (hcp).", "Measured: Sommerfeld coefficient 2.4 mJ/(K²·mol of atoms) (hex).", "Measured: band gap 0 eV (a metal, no gap).", "Measured: cohesive energy 791 kJ/mol, or 8.2 eV per atom (sublimation enthalpy).", "Measured: cohesive energy 788.3 kJ/mol (enthalpy of atomisation).", "Measured: cohesive energy 791 kJ/mol (atomisation enthalpy).", "Measured: density 22.5 g/cm³ (at STP).", "Measured: density 22.61 g/cm³ (cph, 293 K).", "Measured: density 22.48 g/cm³ (directly measured).", "Measured: volume 13.98 Å³/atom (diffraction)."], "structure": {"cell": {"a": 2.738, "c": 4.316}, "sites": [["Os", "2c", "1/3", "2/3", 0.25]], "relaxed_in": "r²SCAN", "before_relaxation": {"source": "a measured one from the Crystallography Open Database", "space_group": "P6_3/mmc", "cell": {"a": 2.734, "c": 4.32}, "sites": [["Os", "2c", "1/3", "2/3", 0.25]]}}, "notes_on_the_results": {"notes": ["Learned potentials relaxed some other structures of this formula and put them higher, and DFT didn't calculate them. The nearest are in space groups Fm-3m and P2_1/c, and are estimated to lie about 170 and 235 meV per atom higher.", "The relaxed crystal is itself among the listed phases, one from the Materials Project, and the Materials Project or the COD lists a sample in its space group.", "No lower state came from starting with parallel spins."]}, "run_times": {"relaxation_and_ground_state": ["r²SCAN single point, 3 runs (2 atoms): from 5 s (486 k-points, spin-polarised) to 8 s (2,250 k-points, spin-polarised, light settings) on 4 vCPUs (AMD EPYC), summing to 18 s.", "r²SCAN relaxation, 2 runs (2 atoms): 10 s (3,888 k-points, 5 steps) and 16 s (8,640 k-points, 6 steps) on 4 vCPUs (AMD EPYC).", "r²SCAN single point with band energies (2 atoms, 1,764 k-points, bands at 502 k-points): 7 s on 4 vCPUs (AMD EPYC).", "r²SCAN single point with density of states (2 atoms, 5,733 k-points): 9 s on 4 vCPUs (AMD EPYC).", "r²SCAN+SOC single point with density of states (2 atoms, 5,733 k-points): 7 s on 16 vCPUs (AMD EPYC).", "Together these used 5.9 vCPU-minutes."]}}